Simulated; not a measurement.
{"formula": "Pt2Ge", "space_group": "P-62m", "property": "relaxed structure and ground state", "method": {"name": "B3LYP", "program": "dft", "in_general": "The crystal is relaxed with density functional theory in a plane-wave PAW code, using B3LYP, a hybrid functional that was fitted to molecules, with a fifth of exact exchange, with spin. DFT starts from a learned potential's guess (PET-MAD or PET-OMat) where that lies near the starting structure, and from the starting structure too where the guess goes far. A few collinear magnetic orders are tried wherever a moment survives, and the relaxation keeps the starting symmetry unless such an order lowers it. All this is at 0 K, for perfectly ordered crystals, without zero-point energy, spin–orbit coupling, a Hubbard U or long-range dispersion forces. Here r²SCAN relaxes each crystal first and searches its magnetic orders. B3LYP then relaxes it again on a coarser k-mesh, and its energy is corrected to the usual mesh by the change that r²SCAN shows between the two. In HSE06, where we tested it, that leaves an error of about 2 meV per atom in an insulator, and up to 20 in a metal. Where both functionals give a crystal no moments and a gap of over 0.15 eV, and r²SCAN shows that the coarser mesh displaces its structure, that is corrected in the same way."}, "notes": ["B3LYP began from r²SCAN's result, and ran on a coarser k-mesh. Its energy is corrected to the usual mesh by the change that r²SCAN shows between the two, which in a metal leaves it uncertain by 5 to 20 meV per atom."], "values": {"volume_Å3_per_atom": 16.31, "density_g_per_cm3": 15.7, "formation_energy_eV_per_atom": -0.405, "band_gap_eV": 0.0, "magnetic_order": "none"}, "structure": {"cell": {"a": 6.821, "c": 3.644}, "sites": [["Pt", "3f", 0.3732, 0, 0], ["Pt", "3g", 0.7111, 0, 0.5], ["Ge", "1a", 0, 0, 0], ["Ge", "2d", "1/3", "2/3", 0.5]], "relaxed_in": "B3LYP", "starting_structure": "a calculated one from the Materials Project", "before_relaxation": {"space_group": "P-62m", "cell": {"a": 6.744, "c": 3.541}, "sites": [["Pt", "3f", 0.3782, 0, 0], ["Pt", "3g", 0.7169, 0, 0.5], ["Ge", "1a", 0, 0, 0], ["Ge", "2d", "1/3", "2/3", 0.5]]}}, "notes_on_the_results": {"notes": ["Relaxed Pt₂Ge: space group P-62m, 9 atoms in the primitive cell, 16.31 Å³ per atom, 15.70 g/cm³", "Neighbours: Pt1 has 5 Ge (1 at 2.55 and 4 at 2.82 Å) and 6 Pt at 2.94 Å. Pt2 has 4 Ge (2 at 2.44 and 2 at 2.68 Å) and 6 Pt at 2.94 Å. Ge1 has 9 Pt (3 at 2.55 and 6 at 2.68 Å) [tricapped trigonal prism]. Ge2 has 9 Pt (3 at 2.44 and 6 at 2.82 Å). The shortest Ge–Ge distance is 3.64 Å.", "Formation energy: −0.405 eV per atom, from fcc Pt (space group Fm-3m, ferromagnetic in the lowest state that our search found in B3LYP, unlike the real metal) and Ge (space group Fd-3m).", "Magnetism: no moments. No lower state with moments came from a search in r²SCAN, or from a start with high spins in B3LYP.", "r²SCAN had relaxed the crystal to 15.48 Å³ per atom.", "Band gap (B3LYP): none, so it is a metal."]}, "run_times": {"this_calculation": ["r²SCAN single point, 6 runs (9 atoms): from 9 s (270 k-points, light settings) to 28 s (896 k-points) on 4 vCPUs, summing to 97 s.", "r²SCAN single point (9 atoms, 270 k-points, spin-polarised, light settings): 6 s on 16 vCPUs (AMD EPYC).", "r²SCAN relaxation (9 atoms, 396 k-points, 5 steps): 20 s on 4 vCPUs (Intel Xeon Platinum 8488C).", "B3LYP single point, 3 runs (9 atoms, 112 k-points): from 74 s to 1.9 min (both of those: spin-polarised) on 16 vCPUs (AMD EPYC), summing to 4.5 min.", "B3LYP relaxation (9 atoms, 112 k-points, 7 steps): 5.7 min on 16 vCPUs (AMD EPYC).", "Together these used 2.9 vCPU-hours."]}}